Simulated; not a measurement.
{"material": "amorphous SiO₂/largely crystalline HfO₂ with an oxide layer of 75% Sc and 25% Ta", "family": "dipole layers between amorphous silica and largely crystalline hafnia", "design": {"dopant": "Ta", "codopant": "Sc", "share": 75}, "added_cations_1e14_per_cm2": {"Sc": 5.44, "Ta": 1.81}, "method": "Learned potentials made this structure. NEP89 quenched the two films, and PET-MAD relaxed them, and then, with every mass set to 25 u, melted the middle of the stack at 5000 K, held it at 3200 K for 4.5 ps, cooled it to 1400 K in 9 ps and then to 100 K, and relaxed it. r²SCAN at 500 eV (PAW, Γ point, dipole correction) then relaxed it for up to 12 steps, towards 0.12 eV/Å. Atoms tagged 0 stayed where the potentials put them, and those tagged 2 moved as one body. The undoped stacks' and crystalline oxides' values were calculated beforehand in the DFT code, with the same PAW files. A threshold shift is the vacuum step of a blank, which is the same stack with a layer of HfO₂, less this stack's.", "check_against_measurements": "This method missed its check: for six elements, differences between mean shifts were 0.32 V off, where 0.25 was allowed and predicting no change gives 0.44. That supports a large change's direction, and not its size. The other quantities are unchecked. Measured with Sc alone, in other stacks: −0.05 V for a whole film of its oxide, with fixed charge taken out (Adachi et al., ECS Transactions 11(4), 157, 2007).", "limits": "There is no silicon channel, gate metal or fixed charge, and the layer was put at the interface by hand. The potentials have no explicit long-range electrostatics. PET-MAD's energies favour large dipoles more than r²SCAN's do, so it probably exaggerates differences between layers. The slab's free faces can set its gap. The melt's height is fixed by an assumed volume for each oxide, which the added thickness mostly repeats.", "note": "This is one small glass. Its step scatters from glass to glass by 0.6 to 1.2 V, depending on the layer, so only the mean of many is a prediction. A state's shares are as the DFT code divides it among the atoms, and another division would give other shares.", "zero_of_the_shifts": "The blank only adds HfO₂ to HfO₂, which should shift nothing, yet its vacuum step lies 0.26 ± 0.05 V from that of the stack with no layer, for an unknown cause. So the zero of these shifts is unsure by about that much, and those from the blank were mostly more negative than the measured ones. This layer's mean shift is negative from the blank and positive from the stack with no layer, so the calculation doesn't show which way it moves a threshold.", "threshold_shift_of_all_cells_V": {"mean": -0.131, "standard_error": 0.081, "cells": 126, "mean_from_the_stack_with_no_layer": 0.129}, "r2SCAN": {"vacuum_step_hafnia_less_silica_eV": -1.683, "slab_gap_eV": 3.887, "highest_filled_state_shares": {"O": 0.95, "Si": 0.0, "Hf": 0.05, "Sc": 0.0, "Ta": 0.0}, "lowest_empty_state_shares": {"O": 0.34, "Si": 0.01, "Hf": 0.03, "Sc": 0.15, "Ta": 0.46}, "threshold_shift_V": 0.09, "largest_force_left_eV_per_angstrom": 0.107, "dopants": {"Sc": {"effective_coordination_number": 4.43, "oxygen_bond_angstrom": 2.035, "share_of_its_oxygens_on_Si": 0.67, "share_of_its_oxygens_on_Hf": 0.33}, "Ta": {"effective_coordination_number": 4.31, "oxygen_bond_angstrom": 1.881, "share_of_its_oxygens_on_Si": 0.12, "share_of_its_oxygens_on_Hf": 0.5}}, "Si_O_Si_bridges": 37, "oxygens_on_one_Si": 22, "O_O_bonds": 0}, "structure_from_the_learned_potentials": {"cell_angstrom": [10.5, 10.5, 29.0], "elements": "O O O Si O Si O Si O O O Si Si O Si O Si O O Si O O O Si Si O O O Si Si O Si O Si O Si O Si O Si O O Si O Si O O O O Si O O O O O O O O O O Si O Si O Si O O O O O Si O O O O O Hf O Hf Hf Hf Hf O O O O Hf O O Hf O O Hf O O Hf O O Hf O O O Hf O O O O Hf O Hf Hf O O O Hf O Hf O Hf O Hf O O Hf O O O O O O O O O O Hf Hf O Hf O Hf O O Hf O O O Sc O O Ta O Sc Sc O O Sc O O Ta O Sc Sc O O O O", "tags": "0001011001011100000101101101110001101010100110110100101011000011010100011111211122112121222222122211211121212212221112121112222121121121221221121111111111111111111111", "positions_angstrom": [[5.747, 2.725, 7.72], [1.735, 3.892, 5.751], [0.318, 4.396, 7.898], [6.459, 2.836, 9.186], [6.294, 5.914, 7.58], [5.389, 2.322, 11.81], [1.552, 1.281, 11.578], [0.259, 4.372, 6.271], [9.318, 0.576, 5.49], [8.103, 2.326, 14.72], [5.131, 6.697, 5.484], [9.628, 8.753, 11.338], [0.583, 4.907, 9.432], [3.05, 1.358, 17.073], [8.843, 1.992, 6.15], [10.344, 5.91, 5.867], [7.461, 5.685, 8.682], [9.013, 8.357, 6.13], [1.593, 8.544, 7.854], [6.79, 8.06, 10.548], [6.5, 4.325, 5.529], [5.675, 8.919, 9.76], [2.837, 1.041, 14.216], [5.953, 2.95, 6.131], [1.558, 7.911, 9.36], [8.836, 6.926, 15.808], [3.918, 0.04, 8.717], [9.892, 5.429, 10.463], [10.152, 5.976, 12.004], [4.23, 8.964, 9.041], [9.634, 3.344, 5.66], [9.035, 6.769, 6.332], [1.346, 0.962, 8.522], [0.779, 2.686, 11.618], [4.552, 0.956, 11.675], [6.416, 5.857, 5.951], [0.347, 8.506, 10.285], [2.049, 9.017, 6.371], [7.167, 1.495, 9.668], [10.226, 0.905, 8.553], [7.164, 6.624, 9.948], [4.352, 7.884, 7.823], [3.193, 3.701, 6.48], [1.506, 6.281, 9.28], [1.646, 7.818, 16.087], [0.735, 9.336, 5.514], [2.983, 8.465, 10.02], [6.808, 4.784, 13.015], [9.304, 1.963, 7.719], [9.055, 2.308, 16.05], [8.743, 6.346, 7.904], [9.842, 10.011, 7.826], [1.42, 3.501, 12.894], [4.4, 3.028, 5.566], [8.123, 9.059, 10.656], [3.531, 5.275, 6.96], [5.41, 3.198, 10.432], [1.112, 3.601, 10.268], [7.236, 1.981, 5.815], [2.794, 10.474, 6.479], [9.833, 9.723, 6.226], [7.792, 6.409, 5.376], [3.891, 2.298, 14.379], [9.652, 2.491, 11.927], [3.943, 6.858, 6.587], [9.815, 0.78, 10.063], [7.516, 4.09, 8.999], [9.654, 5.023, 13.196], [2.828, 7.73, 5.773], [3.059, 2.506, 7.602], [2.815, 0.906, 7.831], [9.796, 9.923, 12.455], [6.337, 6.959, 17.484], [5.084, 1.535, 15.206], [3.907, 5.778, 13.6], [1.352, 6.373, 15.287], [0.488, 5.719, 23.193], [4.397, 3.41, 18.471], [2.022, 5.174, 13.721], [0.798, 1.166, 19.641], [2.239, 8.383, 22.089], [7.487, 5.72, 23.193], [0.511, 1.987, 17.914], [5.966, 1.17, 19.362], [7.489, 6.972, 21.61], [4.471, 9.949, 17.998], [9.238, 8.383, 22.092], [2.452, 0.177, 19.58], [7.486, 4.248, 21.806], [5.735, 3.132, 22.095], [0.487, 9.498, 21.806], [9.236, 4.572, 23.621], [7.489, 0.467, 23.199], [7.486, 1.721, 21.618], [10.398, 1.497, 15.412], [0.488, 0.466, 23.2], [5.742, 9.82, 23.621], [2.238, 4.57, 23.623], [10.072, 5.73, 16.713], [2.229, 2.8, 19.91], [7.49, 9.501, 21.802], [9.246, 6.154, 18.446], [7.459, 7.135, 19.365], [4.592, 3.078, 13.096], [5.732, 1.764, 23.572], [7.687, 9.077, 18.029], [2.236, 7.012, 23.561], [2.544, 4.446, 18.739], [5.737, 7.015, 23.563], [3.986, 5.719, 23.191], [7.394, 8.21, 16.219], [3.984, 4.246, 21.803], [9.236, 9.818, 23.624], [9.239, 1.762, 23.572], [0.404, 7.185, 19.482], [0.78, 7.425, 17.43], [7.708, 0.443, 18.777], [2.235, 1.76, 23.574], [1.563, 2.41, 16.307], [5.735, 4.574, 23.617], [5.556, 5.026, 17.892], [5.684, 8.129, 19.892], [9.196, 8.118, 20.042], [2.235, 3.129, 22.098], [0.487, 6.971, 21.608], [3.988, 6.972, 21.608], [2.24, 9.817, 23.619], [9.389, 0.556, 19.709], [9.24, 7.013, 23.565], [1.15, 5.415, 19.601], [2.242, 8.097, 19.82], [0.487, 1.719, 21.616], [1.525, 4.304, 17.069], [6.764, 5.24, 19.366], [9.236, 3.132, 22.097], [3.961, 8.131, 18.798], [3.984, 1.72, 21.616], [5.74, 8.383, 22.089], [5.769, 9.465, 15.4], [3.99, 0.467, 23.199], [3.992, 9.499, 21.805], [8.164, 1.544, 17.166], [4.012, 1.328, 19.022], [0.488, 4.246, 21.806], [5.804, 4.56, 15.893], [3.004, 3.481, 15.079], [8.262, 0.879, 11.144], [1.244, 6.238, 12.271], [3.136, 8.251, 16.607], [5.572, 8.673, 13.487], [6.922, 2.096, 12.371], [3.918, 10.228, 16.09], [10.114, 10.123, 14.451], [8.352, 9.823, 15.228], [3.872, 6.052, 18.395], [6.844, 0.718, 14.625], [6.635, 10.092, 12.991], [1.039, 9.05, 15.242], [5.621, 5.366, 14.232], [6.099, 7.683, 11.967], [2.92, 0.171, 12.286], [8.379, 3.519, 13.078], [6.227, 7.134, 14.624], [3.799, 9.065, 13.364], [9.498, 3.839, 16.294], [9.355, 7.379, 12.138]]}, "structure_after_r2SCAN": {"cell_angstrom": [10.5, 10.5, 29.0], "elements": "O O O Si O Si O Si O O O Si Si O Si O Si O O Si O O O Si Si O O O Si Si O Si O Si O Si O Si O Si O O Si O Si O O O O Si O O O O O O O O O O Si O Si O Si O O O O O Si O O O O O Hf O Hf Hf Hf Hf O O O O Hf O O Hf O O Hf O O Hf O O Hf O O O Hf O O O O Hf O Hf Hf O O O Hf O Hf O Hf O Hf O O Hf O O O O O O O O O O Hf Hf O Hf O Hf O O Hf O O O Sc O O Ta O Sc Sc O O Sc O O Ta O Sc Sc O O O O", "tags": "0001011001011100000101101101110001101010100110110100101011000011010100011111211122112121222222122211211121212212221112121112222121121121221221121111111111111111111111", "positions_angstrom": [[5.747, 2.725, 7.72], [1.735, 3.892, 5.751], [0.318, 4.396, 7.898], [6.455, 2.862, 9.177], [6.294, 5.914, 7.58], [5.507, 2.561, 11.81], [1.518, 1.356, 11.654], [0.259, 4.372, 6.271], [9.318, 0.576, 5.49], [8.184, 2.527, 14.673], [5.131, 6.697, 5.484], [9.633, 8.816, 11.261], [0.604, 4.936, 9.418], [3.14, 1.669, 16.924], [8.843, 1.992, 6.15], [10.344, 5.91, 5.867], [7.461, 5.685, 8.682], [9.013, 8.357, 6.13], [1.593, 8.544, 7.854], [6.801, 8.091, 10.482], [6.5, 4.325, 5.529], [5.706, 8.956, 9.682], [2.936, 1.466, 14.234], [5.953, 2.95, 6.131], [1.583, 7.923, 9.357], [8.962, 7.177, 15.557], [3.918, 0.04, 8.717], [9.92, 5.456, 10.468], [10.252, 6.091, 11.964], [4.236, 8.966, 9.026], [9.634, 3.344, 5.66], [9.035, 6.769, 6.332], [1.346, 0.962, 8.522], [0.849, 2.814, 11.653], [4.59, 1.249, 11.807], [6.416, 5.857, 5.951], [0.366, 8.555, 10.238], [2.049, 9.017, 6.371], [7.098, 1.514, 9.717], [10.226, 0.905, 8.553], [7.157, 6.626, 9.943], [4.352, 7.884, 7.823], [3.193, 3.701, 6.48], [1.518, 6.298, 9.245], [1.808, 8.14, 15.831], [0.735, 9.336, 5.514], [3.016, 8.439, 10.005], [7.03, 5.04, 12.761], [9.304, 1.963, 7.719], [9.184, 2.537, 15.992], [8.743, 6.346, 7.904], [9.842, 10.011, 7.826], [1.577, 3.646, 12.882], [4.4, 3.028, 5.566], [8.138, 9.062, 10.564], [3.531, 5.275, 6.96], [5.443, 3.354, 10.402], [1.177, 3.657, 10.264], [7.236, 1.981, 5.815], [2.794, 10.474, 6.479], [9.833, 9.723, 6.226], [7.792, 6.409, 5.376], [4.114, 2.646, 14.359], [9.731, 2.619, 11.946], [3.943, 6.858, 6.587], [9.794, 0.824, 10.056], [7.516, 4.09, 8.999], [9.874, 5.167, 13.229], [2.828, 7.73, 5.773], [3.059, 2.506, 7.602], [2.815, 0.906, 7.831], [9.754, 10.022, 12.34], [6.437, 7.251, 17.25], [5.252, 1.78, 15.116], [4.04, 6.059, 13.342], [1.543, 6.708, 15.03], [0.683, 6.064, 22.858], [4.577, 3.695, 18.211], [2.194, 5.417, 13.575], [0.926, 1.511, 19.307], [2.434, 8.728, 21.754], [7.682, 6.065, 22.858], [0.552, 2.282, 17.548], [6.095, 1.461, 19.175], [7.683, 7.317, 21.275], [4.595, 10.239, 17.832], [9.432, 8.728, 21.756], [2.549, 0.509, 19.39], [7.68, 4.593, 21.47], [5.929, 3.477, 21.76], [0.681, 9.843, 21.471], [9.431, 4.917, 23.286], [7.684, 0.812, 22.864], [7.68, 2.066, 21.283], [10.479, 1.771, 15.17], [0.682, 0.811, 22.865], [5.937, 10.165, 23.286], [2.432, 4.914, 23.288], [10.204, 5.969, 16.446], [2.384, 3.132, 19.568], [7.685, 9.846, 21.467], [9.44, 6.414, 18.201], [7.662, 7.401, 19.076], [4.821, 3.441, 13.079], [5.927, 2.109, 23.237], [7.853, 9.32, 17.791], [2.43, 7.357, 23.226], [2.689, 4.718, 18.314], [5.932, 7.36, 23.228], [4.181, 6.064, 22.856], [7.541, 8.463, 15.99], [4.179, 4.591, 21.468], [9.43, 10.163, 23.289], [9.434, 2.107, 23.237], [0.605, 7.5, 19.163], [0.881, 7.776, 17.128], [7.836, 0.639, 18.679], [2.429, 2.104, 23.239], [1.704, 2.63, 15.963], [5.929, 4.919, 23.282], [5.74, 5.275, 17.597], [5.906, 8.445, 19.611], [9.394, 8.435, 19.719], [2.43, 3.474, 21.763], [0.682, 7.316, 21.273], [4.182, 7.317, 21.273], [2.434, 10.162, 23.284], [9.567, 0.824, 19.495], [9.434, 7.358, 23.23], [1.402, 5.74, 19.246], [2.452, 8.401, 19.491], [0.682, 2.064, 21.281], [1.548, 4.567, 16.699], [6.949, 5.5, 19.061], [9.43, 3.476, 21.762], [4.186, 8.352, 18.518], [4.179, 2.065, 21.281], [5.935, 8.728, 21.754], [5.902, 9.716, 15.23], [4.184, 0.812, 22.864], [4.187, 9.844, 21.47], [8.306, 1.73, 17.086], [4.146, 1.654, 18.883], [0.682, 4.591, 21.471], [6.004, 4.824, 15.589], [3.26, 3.852, 15.023], [8.269, 0.951, 11.171], [1.351, 6.386, 12.1], [3.292, 8.544, 16.387], [5.633, 8.891, 13.373], [7.02, 2.271, 12.378], [4.048, 10.521, 15.969], [10.224, 10.396, 14.255], [8.482, 10.09, 15.04], [4.035, 6.293, 18.043], [6.978, 0.942, 14.438], [6.754, 10.244, 12.797], [1.242, 9.399, 14.986], [5.774, 5.595, 13.926], [6.073, 7.782, 11.899], [2.981, 0.431, 12.405], [8.52, 3.717, 13.07], [6.338, 7.366, 14.453], [3.854, 9.331, 13.359], [9.452, 4.12, 16.174], [9.41, 7.46, 12.11]]}, "run_times": ["melt and quench of 2 cells with the learned potential PET-MAD, 64 runs (166 atoms): 2,144 to 5,477 s each on 4 vCPUs (AMD EPYC, Intel Xeon).", "r²SCAN relaxation, 127 runs (166 atoms): 121 to 1,001 s each on 16 vCPUs (AMD EPYC, Intel Xeon).", "HSE06 single point, 4 runs (166 atoms): 422 to 528 s each on 16 vCPUs (AMD EPYC)."]}